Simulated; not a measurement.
{"formula": "GdV2O4", "space_group": "C2", "property": "Bader charges", "method": {"name": "r²SCAN+U (U = 1 eV on V), with Bader's analysis of the density", "program": "our DFT code", "known_error": "In our tests on over 100 crystals, our DFT code's and VASP's mean charges of an element differed by 0.01 e in the median, and by about 0.3 e at most, in perchlorates, where our DFT code's match a calculation with all the electrons."}, "notes": ["A Bader charge is not an oxidation state: in a salt it's usually smaller, and in an alloy it also counts how the atoms share the space.", "Our own script averages the atoms' charges, and gives any maximum of the density on a bond between two like atoms of a non-metal or metalloid to those atoms.", "The remaining notes are on the crystal's structure and ground state.", "In our tests on oxides, the gap in r²SCAN with a U missed measured ones by 0.5 eV on average, and was about as often too wide as too narrow.", "r²SCAN+U can choose the wrong magnetic order, or give one to a crystal that really has none.", "With a U, an order of the d orbitals can distort a crystal far more than it really does."], "caution": "The crystal's structure or ground state is in some doubt; see the notes after the results.", "values": {"mean_charges_e": {"Gd": 2.13, "V": 1.7, "O": -1.38}, "mean_basin_volumes_Å3": {"Gd": 13.7, "V": 9.1, "O": 12.2}}, "structure": {"cell": {"a": 9.51, "b": 6.943, "c": 6.81, "beta": 134.21}, "sites": [["Gd", "2a", 0, 0, 0], ["Gd", "2b", 0, 0.2473, 0.5], ["V", "4c", 0.0063, 0.6254, 0.7544], ["V", "4c", 0.2478, 0.8696, 0.7538], ["O", "4c", 0.0019, 0.3365, 0.1851], ["O", "4c", 0.0021, 0.9128, 0.3186], ["O", "4c", 0.1827, 0.5818, 0.681], ["O", "4c", 0.1831, 0.6585, 0.1854]], "relaxed_in": "r²SCAN+U (U = 1 eV on V)", "starting_structure": "a calculated one from the Open Quantum Materials Database"}, "ground_state": {"method": "r²SCAN+U", "program": "our DFT code", "energy_above_hull_meV_per_atom": 54, "magnetic_order": "antiferromagnetic"}, "notes_on_the_results": {"notes": ["The remaining notes are on the crystal's structure and ground state.", "The crystal's structure is within 0.1 Å of space group Fddd.", "The crystal's relaxation began in space group I4_1/amd with 14 atoms in the primitive cell, and didn't keep that symmetry.", "Against the structure on which the magnetic orders were first compared, the lowest one's relaxation strains the crystal by up to 3.4% and shifts atoms by up to 0.05 Å."]}, "run_times": {"this_property": ["Our DFT code, r²SCAN+U single point with Bader charges (28 atoms, 140 k-points, spin-polarised): 3.9 min on 16 vCPUs (AMD EPYC)."]}}